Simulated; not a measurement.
{"formula": "Y3AgAu2Zn2In", "space_group": "Amm2", "property": "relaxed structure and formation energy", "method": {"name": "r²SCAN", "program": "our DFT code", "known_error": "On alloys and other crystals with few anions or none in our tests, it missed measured formation enthalpies by 0.05 eV per atom and volumes by 1.5% on average. Its competing phases and elements may have used any of our builds. Put on one zero, their energies agreed within 0.13 meV per atom in nine of ten, but about one magnetic run in fifty ended in another state."}, "notes": ["A learned potential took the relaxation's first steps, and DFT finished it. No distortion of lower symmetry was looked for, except any that an order of spins or orbitals brings, so the crystal may be unstable against one.", "The values with spin–orbit coupling rest on a further run, with no atom moved. All the others leave it out. In our tests on six compounds, our DFT code and VASP differed by 0.01 eV per atom on average in the coupling's effect on the formation energy.", "The hull is built from a list of measured and predicted phases of these elements, in the same method. Most of those were relaxed by a learned potential and then loosely by DFT, which in a few left the potential's cell as it was.", "In our tests the cohesive energies of 22 transition metals missed by 0.4 eV per atom on average, and a compound carries its elements' errors in proportion.", "The states at the Fermi level are averaged over about 0.1 eV.", "A label such as Y1 counts that element's sites, in the structure's order.", "Our list of phases has no other structure of this formula, so none was compared."], "structure": {"cell": {"a": 3.846, "b": 13.106, "c": 7.634}, "sites": [["Y", "2a", 0, 0, 0], ["Y", "4d", 0, 0.2085, 0.393], ["Ag", "2a", 0, 0, 0.6137], ["Au", "4e", 0.5, 0.1683, 0.0951], ["Zn", "4e", 0.5, 0.1312, 0.726], ["In", "2b", 0.5, 0, 0.3466]], "relaxed_in": "r²SCAN", "before_relaxation": {"source": "a calculated one from the Open Quantum Materials Database", "space_group": "Amm2", "cell": {"a": 3.835, "b": 13.222, "c": 7.752}, "sites": [["Y", "2a", 0, 0, 0], ["Y", "4d", 0, 0.2074, 0.3961], ["Ag", "2a", 0, 0, 0.6148], ["Au", "4e", 0.5, 0.1685, 0.0982], ["Zn", "4e", 0.5, 0.1322, 0.731], ["In", "2b", 0.5, 0, 0.3452]]}}, "values": {"formation_energy_eV_per_atom": -0.669, "energy_above_hull_meV_per_atom": 7, "cohesive_energy_eV_per_atom": 3.72, "band_gap_eV": 0.0, "states_at_fermi_level_per_eV_per_atom": 0.62, "unenhanced_sommerfeld_coefficient_mJ_per_K2_per_mol_of_atoms": 1.47, "density_g_per_cm3": 8.75, "volume_Å3_per_atom": 21.38, "magnetic_order": "none", "formation_energy_with_spin_orbit_eV_per_atom": -0.693, "band_gap_with_spin_orbit_eV": 0.0, "states_at_fermi_level_with_spin_orbit_per_eV_per_atom": 0.55, "dimensions_of_bonding": 3, "is_polar": true, "nearest_neighbours_Å": {"Ag–Zn": 2.72, "Ag–In": 2.8, "Au–Zn": 2.81, "Y–Ag": 2.95, "Y–Au": 2.95}, "neighbours": {"Y1": "1 Ag at 2.95 Å, 4 Au at 3.01 Å, 2 In at 3.27 Å and 4 Zn at 3.32 Å", "Y2": "4 Au (2 at 2.95 and 2 at 3.02 Å), 4 Zn (2 at 3.12 and 2 at 3.34 Å), 1 Ag at 3.21 Å and 2 In at 3.36 Å", "Ag": "4 Zn at 2.72 Å, 2 In at 2.80 Å and 3 Y (1 at 2.95 and 2 at 3.21 Å)", "Au": "2 Zn at 2.81 and 2.86 Å, 1 In at 2.92 Å and 6 Y (2 at 2.95, 2 at 3.01 and 2 at 3.02 Å)", "Zn": "2 Ag at 2.72 Å, 2 Au at 2.81 and 2.86 Å, 6 Y (2 at 3.12, 2 at 3.32 and 2 at 3.34 Å) and 1 In at 3.37 Å", "In": "2 Ag at 2.80 Å, 2 Au at 2.92 Å, 6 Y (2 at 3.27 and 4 at 3.36 Å) and 2 Zn at 3.37 Å"}, "shortest_distances_of_other_pairs_Å": {"Zn–Zn": 3.44, "Y–Y": 3.85, "Ag–Ag": 3.85, "Au–Au": 3.85, "In–In": 3.85}, "lowest_mixture_of_other_formulas": [{"formula": "Y3AgAu2In3", "space_group": "P-62m", "share_of_atoms": 0.333, "formation_energy_eV_per_atom": -0.769, "structure_is_from": "OQMD"}, {"formula": "YAuZn", "space_group": "Pnma", "share_of_atoms": 0.278, "formation_energy_eV_per_atom": -0.749, "structure_is_by_analogy": true}, {"formula": "Y2Ag4Zn3", "space_group": "Fmmm", "share_of_atoms": 0.167, "formation_energy_eV_per_atom": -0.333, "structure_is_from": "Alexandria"}, {"formula": "YZn2", "space_group": "Imma", "share_of_atoms": 0.111, "formation_energy_eV_per_atom": -0.453, "structure_is_by_analogy": true}, {"formula": "YAu", "space_group": "Cmcm", "share_of_atoms": 0.111, "formation_energy_eV_per_atom": -0.957, "structure_is_from": "the Materials Project"}], "energy_above_that_mixture_meV_per_atom": 7}, "notes_on_the_results": {"notes": ["The formation energy is relative to hcp Y (ferromagnetic in r²SCAN, unlike the real metal; the moments lower that metal by about 40 meV per Y atom), fcc Ag, fcc Au, hcp Zn and tetragonal In.", "No lower state came from starting with parallel or opposed spins."]}, "run_times": {"relaxation_and_ground_state": ["The learned potential PET-MAD, first guess at the structure, which DFT may not use (9 atoms): 13 s on 4 vCPUs (Intel Xeon).", "Our DFT code, r²SCAN single point, 9 runs (9 atoms): from 15 s (168 k-points, light settings) to 34 s (480 k-points) on 4 vCPUs (AMD EPYC), summing to 3.4 min.", "Our DFT code, r²SCAN single point, 4 runs (spin-polarised, light settings): from 13 s (9 atoms, 168 k-points) to 22 s (18 atoms, 90 k-points) on 16 vCPUs (AMD EPYC), summing to 72 s.", "Our DFT code, r²SCAN relaxation (9 atoms, 224 k-points, 4 steps): 13 s on 16 vCPUs (AMD EPYC).", "Our DFT code, r²SCAN single point with band energies (9 atoms, 210 k-points, bands at 211 k-points): 20 s on 16 vCPUs (AMD EPYC).", "Our DFT code, r²SCAN single point with density of states (9 atoms, 128 k-points, 1,024-point k-mesh for the density of states): 18 s on 16 vCPUs (AMD EPYC).", "Our DFT code, r²SCAN+SOC single point with density of states (9 atoms, 128 k-points, 1,024-point k-mesh for the density of states): 52 s on 16 vCPUs (AMD EPYC).", "Together these used 61 vCPU-minutes."]}}